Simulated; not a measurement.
{"formula": "LaRhCuAl2", "space_group": "P4/nmm", "property": "relaxed structure and formation energy", "method": {"name": "r²SCAN", "program": "dft", "known_error": "On alloys and other crystals with few anions or none in our tests, it missed measured formation enthalpies by 0.05 eV per atom and volumes by 1.5% on average. Its competing phases and elements may have used any of our builds. Put on one zero, their energies agreed within 0.13 meV per atom in nine of ten, but about one magnetic run in fifty ended in another state."}, "notes": ["A learned potential took the relaxation's first steps, and DFT finished it. No distortion of lower symmetry was looked for, except any that an order of spins or orbitals brings, so the crystal may be unstable against one.", "The hull is built from a list of measured and predicted phases of these elements, in the same method. Most of those were relaxed by a learned potential and then loosely by DFT, which in a few left the potential's cell as it was.", "In our tests the cohesive energies of 22 transition metals missed by 0.4 eV per atom on average, and a compound carries its elements' errors in proportion.", "The states at the Fermi level are averaged over about 0.1 eV.", "A label such as Al1 counts that element's sites, in the structure's order.", "The formation energy is relative to double hcp La, fcc Rh, fcc Cu and fcc Al.", "Our list of phases has no other structure of this formula, so none was compared."], "values": {"formation_energy_eV_per_atom": -0.686, "energy_above_hull_meV_per_atom": 29, "cohesive_energy_eV_per_atom": 4.78, "band_gap_eV": 0.0, "states_at_fermi_level_per_eV_per_atom": 0.52, "unenhanced_sommerfeld_coefficient_mJ_per_K2_per_mol_of_atoms": 1.23, "density_g_per_cm3": 6.39, "volume_Å3_per_atom": 18.68, "magnetic_order": "none", "dimensions_of_bonding": 3, "is_polar": false, "nearest_neighbours_Å": {"Rh–Al": 2.46, "Cu–Al": 2.52, "La–Rh": 3.27}, "neighbours": {"La": "4 Rh at 3.27 Å, 4 Cu at 3.30 Å and 8 Al (4 at 3.31 and 4 at 3.35 Å)", "Rh": "4 Al at 2.46 Å, 4 Rh at 3.05 Å and 4 La at 3.27 Å", "Cu": "5 Al (4 at 2.52 and 1 at 2.53 Å) and 4 La at 3.30 Å", "Al1": "4 Cu at 2.52 Å, 4 Al at 3.05 Å and 4 La at 3.35 Å", "Al2": "4 Rh at 2.46 Å, 1 Cu at 2.53 Å and 4 La at 3.31 Å"}, "lowest_mixture_of_other_formulas": [{"formula": "La2Cu5Al5", "space_group": "Pmmm", "share_of_atoms": 0.48, "formation_energy_eV_per_atom": -0.451, "structure_is_from": "Alexandria"}, {"formula": "LaRhAl", "space_group": "Pnma", "share_of_atoms": 0.36, "formation_energy_eV_per_atom": -0.864, "structure_is_from": "the Materials Project"}, {"formula": "RhAl", "space_group": "Pm-3m", "share_of_atoms": 0.16, "formation_energy_eV_per_atom": -1.167, "structure_is_from": "the Materials Project"}], "energy_above_that_mixture_meV_per_atom": 29}, "structure": {"origin_choice": 2, "cell": {"a": 4.318, "c": 10.019}, "sites": [["La", "2c", 0.25, 0.25, 0.2446], ["Rh", "2a", 0.75, 0.25, 0], ["Cu", "2c", 0.25, 0.25, 0.63], ["Al", "2b", 0.75, 0.25, 0.5], ["Al", "2c", 0.25, 0.25, 0.8821]], "relaxed_in": "r²SCAN", "before_relaxation": {"source": "a calculated one from the Open Quantum Materials Database", "space_group": "P4/nmm", "origin_choice": 2, "cell": {"a": 4.33, "c": 10.066}, "sites": [["La", "2c", 0.25, 0.25, 0.2431], ["Rh", "2a", 0.75, 0.25, 0], ["Cu", "2c", 0.25, 0.25, 0.6284], ["Al", "2b", 0.75, 0.25, 0.5], ["Al", "2c", 0.25, 0.25, 0.8794]]}}, "notes_on_the_results": {"notes": ["No lower state came from starting with parallel or opposed spins."]}, "run_times": {"relaxation_and_ground_state": ["The learned potential PET-MAD, first guess at the structure, which DFT may not use (10 atoms): 9 s on 4 vCPUs (Intel Xeon).", "r²SCAN single point, 8 runs (10 atoms): from 8 s (192 k-points, light settings) to 21 s (64 k-points, spin-polarised) on 4 vCPUs (AMD EPYC), summing to 2.0 min.", "r²SCAN single point, 4 runs (20 atoms, spin-polarised, light settings): from 14 s (98 k-points) to 17 s (96 k-points) on 16 vCPUs (AMD EPYC), summing to 60 s.", "r²SCAN relaxation (10 atoms, 196 k-points, 6 steps): 22 s on 4 vCPUs (AMD EPYC).", "r²SCAN single point with band energies (10 atoms, 256 k-points, bands at 126 k-points): 9 s on 16 vCPUs (AMD EPYC).", "Together these used 28 vCPU-minutes."]}}